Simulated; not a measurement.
{"formula": "LaRhSn", "space_group": "P-62m", "property": "electron–phonon coupling and superconductivity", "method": {"name": "Harmonic phonons and their coupling to the electrons by linear response in PBEsol, with spin–orbit coupling, and then the isotropic Eliashberg equations, with an assumed μ* of 0.13, the conventional value (arXiv:cond-mat/9604124), which we take at the phonons' root mean square energy", "program": "dft", "known_error": "In our tests on 11 heavy superconductors it gave 0.4 to 3.4 times the measured transition temperatures, and typically 0.8 times."}, "notes": ["The mesh of phonons stands for a supercell 13 Å wide. The electrons' smearing of 0.4 eV, with which the phonons were calculated, can hide a weak charge-density wave. For the sums over the Fermi surface, the phonons and their coupling were interpolated onto a much denser mesh.", "Our own script gets the gap at 0 K, which is Δ and not 2Δ, from the isotropic transition by Mitrović's fit, the coherence length from that gap, and the penetration depth from λ and the plasma energy, as means over directions for a crystal without defects.", "It's in PBEsol since we don't run r²SCAN's linear response with spin–orbit coupling."], "caution": "Some of these results are doubtful; see the notes after them.", "values": {"electron_phonon_coupling_lambda": 0.71, "lambda_by_the_element_that_moves": {"La": 0.26, "Rh": 0.26, "Sn": 0.2}, "three_lowest_branches_share_of_lambda_percent": 19, "most_strongly_coupled_share_of_the_zone_that_gives_half_of_lambda_percent": 39, "superconducting_temperature_K": 3.5, "superconducting_temperature_at_other_mu_star_K": {"0.10": 4.7, "0.16": 2.5}, "superconducting_temperature_anisotropic_K": 3.9, "superconducting_temperature_by_mcmillans_formula_K": 3.7, "superconducting_temperature_by_allen_and_dynes_formula_K": 3.8, "superconducting_gap_meV": 0.54, "gap_spread_percent": 39, "london_penetration_depth_nm": 99, "coherence_length_nm": 57, "sommerfeld_coefficient_with_phonon_enhancement_mJ_per_K2_per_mol_of_formula_units": 11, "states_of_both_spins_at_fermi_level_per_eV_per_atom": 0.91, "plasma_energy_eV": 2.6, "root_mean_square_fermi_speed_1e6_m_per_s": 0.25, "coupling_weighted_logarithmic_mean_phonon_energy_meV": 11, "coupling_weighted_root_mean_square_phonon_energy_meV": 13, "lambda_times_mean_square_phonon_energy_meV2": 120, "phonon_energy_below_which_half_of_lambda_lies_meV": 12, "highest_phonon_energy_meV": 24}, "measured": ["The measured electron–phonon coupling is 0.47, by McMillan's formula with μ* = 0.1, from the critical temperature, on a single crystal (Nie et al., arXiv:2301.01467, 2023).", "The measured superconducting critical temperature is 1.9 K, from the heat capacity, on a single crystal (Nie et al., arXiv:2301.01467, 2023).", "The measured Sommerfeld coefficient is 11.15 mJ/K² per mole of formula units, from the heat capacity, on a single crystal (Nie et al., arXiv:2301.01467, 2023).", "The coupling isn't measured directly. It is fitted to a tunnelling spectrum, or worked out from the critical temperature with an assumed Coulomb repulsion.", "A measured coefficient includes the enhancement of the electrons' mass by phonons and by spin fluctuations.", "Measured: Sommerfeld coefficient 3.72 mJ/(K² mol of atoms) (from the heat capacity, on a single crystal).", "Measured: Sommerfeld coefficient 2.93 mJ/(K²·mol of atoms) (ZrNiAl type, single crystal, fit over 2-15 K, specific heat).", "Measured: electron–phonon coupling constant 0.47 (single crystal, by McMillan's formula, McMillan formula with mu* = 0.10).", "Measured: superconducting temperature 1.8 K (ZrNiAl type, single crystal, peak position in specific heat)."], "structure": {"cell": {"a": 7.514, "c": 4.239}, "sites": [["La", "3f", 0.417, 0, 0], ["Rh", "1a", 0, 0, 0], ["Rh", "2d", "1/3", "2/3", 0.5], ["Sn", "3g", 0.7557, 0, 0.5]], "relaxed_in": "r²SCAN", "starting_structure": "a calculated one from the Materials Project"}, "ground_state": {"method": "r²SCAN", "program": "dft", "energy_above_hull_meV_per_atom": 0, "magnetic_order": "none"}, "notes_on_the_results": {"notes": ["The values aren't for the structure given, but for the one to which it relaxes again in PBEsol without spin–orbit coupling, where its volume is 3.3% smaller.", "The density of states is averaged over much less than 0.1 eV, and a mean over that range differs from it.", "The anisotropic transition temperature is from equations that let the gap vary over the Fermi surface, and follow the density of states away from the Fermi level. At a quarter of that temperature, the middle 90% of the states at the Fermi level have gaps of 0.50 to 0.73 meV, a spread of 39% of their mean.", "With an eighth of the points on the mesh for the Fermi surface, λ comes out within 1%, and the transition within 0.1 K. The full mesh's density of states is within 3% of the converged one. The phonons' own mesh wasn't refined. At q = (0, 0, 0.5) and q = (0.5, 0, 0.5) in the reciprocal axes of the cell that is given, where a distortion would double the primitive cell, the phonons are merely interpolated, so an instability there could be missed.", "The Fermi level lies on a narrow peak, where the density of states is 41% above its mean over about 0.2 eV either way. The smeared phonons don't feel that peak, and scattering would wash it out, so λ may be too high."]}, "run_times": {"this_property": ["PBEsol single point, 2 runs (9 atoms): 12 s (54 k-points) and 22 s (588 k-points) on 4 vCPUs (Intel Xeon).", "PBEsol relaxation (9 atoms, 225 k-points, 5 steps): 17 s on 4 vCPUs (Intel Xeon Platinum 8488C).", "PBEsol+SOC DFPT electron–phonon coupling with its ground state, Boltzmann resistivity and Eliashberg equations (9 atoms, 324 k-points, 12-point q-mesh, 6,144-point fine k- and q-mesh): 33 min on 60 vCPUs (Intel Xeon).", "Together these used 33 vCPU-hours."]}}